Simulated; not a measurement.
{"formula": "CaBO2(OH)", "space_group": "P2_1/c", "property": "refractive index and optical absorption", "method": {"name": "r²SCAN by independent particles, moved to HSE06's gap, without excitons, local fields, phonons or spin–orbit coupling", "program": "dft", "known_error": "In our tests on 54 crystals with direct gaps over 1.2 eV, it missed the refractive index measured below the gap by 3% on average, while Abbe numbers were about a quarter too high, and absorption near the edge was often only half the measured."}, "notes": ["The onsets share the error of HSE06's gap. In our tests on 19 crystals other than halides to which it gave over 6 eV, HSE06 missed the measured gap, mostly an edge of absorption, by 0.65 eV on average, and was usually too narrow.", "The remaining notes are on the crystal's structure and ground state.", "The gap in r²SCAN is typically 20 to 30% too narrow, by our tests."], "caution": "The crystal's structure or ground state is in some doubt; see the notes after the results.", "values": {"refractive_index_at_long_wavelengths": 1.62, "electronic_permittivity": 2.62, "refractive_index_at_589_nm": 1.63, "refractive_index_at_589_nm_by_polarisation": {"at 33° from c": 1.58, "at 54° from a": 1.66, "along b": 1.66}, "birefringence_at_long_wavelengths": 0.081, "birefringence_at_589_nm": 0.083, "abbe_number": 70, "onset_of_direct_absorption_at_1_per_μm_eV": 7.4, "onset_above_band_gap_eV": 0.56, "onset_of_direct_absorption_at_10_per_μm_eV": 8.33, "direct_absorption_at_589_nm_per_μm": 0, "efficiency_of_an_ideal_solar_cell_0.5_μm_thick_by_direct_absorption_percent": 0.0}, "measured": ["Measured: refractive index 1.643 (sibirskite, at 589 nm, middle principal value).", "Measured: refractive index 1.555 (sibirskite, at 589 nm, least principal value).", "Measured: refractive index 1.658 (sibirskite, at 589 nm, greatest principal value)."], "structure": {"cell": {"a": 3.549, "b": 9.538, "c": 8.035, "beta": 110.96}, "sites": [["Ca", "4e", 0.0787, 0.0073, 0.2881], ["H", "4e", 0.2032, 0.7379, 0.6481], ["B", "4e", 0.2886, 0.2369, 0.0748], ["O", "4e", -0.0085, 0.1679, 0.9318], ["O", "4e", 0.3104, 0.1204, 0.5738], ["O", "4e", 0.4793, 0.6534, 0.2903]], "relaxed_in": "r²SCAN", "starting_structure": "a calculated one from the Materials Project"}, "ground_state": {"method": "r²SCAN", "program": "dft", "energy_above_hull_meV_per_atom": 0, "magnetic_order": "none"}, "notes_on_the_results": {"notes": ["Every transition is moved up by 1.15 eV, which makes the least direct gap 6.85 eV, as in HSE06. That is also its band gap.", "The transition across r²SCAN's least direct gap, at Γ, is weak: its Kane energy 2|p|²/m is 0.01 eV, as a mean over polarisations. The first transition at that point whose mean Kane energy is 1 eV or more lies 0.49 eV higher.", "Direct absorption that is under 1 per μm, but can still matter in a thick piece, begins at the least direct gap of 6.85 eV.", "Some polarisation reaches 1 per μm at 7.34 eV, and at 7.96 eV all of them do, a spread of 0.61 eV. The first polarisation lies at 48° from c and the last at 28° from a, 88° apart.", "Up to 14 eV, the mean ε₂, smoothed, has peaks of 3.4 at 9.7 eV and 3.7 at 11.4 eV.", "The remaining notes are on the crystal's structure and ground state.", "Learned potentials relaxed some other structures of this formula and put them higher, and DFT didn't calculate them, so one may still be lower."]}, "run_times": {"this_property": ["HSE06 single point with band energies (24 atoms, 24 k-points, bands at 6 k-points): 26 s on 16 vCPUs (AMD EPYC).", "r²SCAN single point with independent-particle optics, 2 runs (24 atoms, 64 k-points): 19 s (1 k-point for the optics, 64 empty bands) and 5.2 min (85 empty bands) on 4 vCPUs (AMD EPYC).", "Together these used 29 vCPU-minutes."]}}